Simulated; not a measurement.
{"formula": "Tl2InNpS4", "space_group": "P2/m", "property": "magnetic ground state among collinear orders", "method": {"name": "r²SCAN+rVV10", "program": "dft", "known_error": "On compounds of Ce, Yb and the actinides in our tests, it told rightly whether a magnet has a net moment or is an antiferromagnet in 29 of 41, and gave moments to 30 of 43 that have no magnetic order."}, "notes": ["The moments are spins alone, and a site's is that within a sphere whose radius is about 0.4 of its atom's shortest bond.", "A label such as S2 counts that element's sites, in the structure's order.", "The values with spin–orbit coupling rest on a further run, with no atom moved and the spins started along c. All the others leave it out. A small change in an actinide's spin doesn't show that the coupling matters little.", "A partly filled 5f shell has several states in r²SCAN, and a calculation can end in one that is up to 0.1 eV per atom above the lowest, with another gap and another ranking of the magnetic orders.", "The moments on neptunium are the spins alone, without the orbital moment, which opposes the spin and is usually as large or larger. The real moments on neptunium, and their order, may be quite different, or they may vanish.", "r²SCAN puts the filled 5f levels of neptunium too high and the empty ones too low, which can close a gap.", "r²SCAN+rVV10 can give a metal moments that are too large, or that the real one lacks, and can choose the wrong order."], "caution": "Some of these results are doubtful; see the notes after them.", "values": {"magnetic_order": "antiferromagnetic", "kind_of_order_is_decided_in_this_method": false, "net_moment_μB_per_formula_unit": 0.0, "site_moments_μB": {"Np": [3.55, -3.55], "S2": [0.03, -0.03]}, "with_spin_orbit": {"sizes_of_spin_moments_μB": {"Np": 3.33}}, "without_it_on_the_same_k_points": {"sizes_of_spin_moments_μB": {"Np": 3.55}}, "list_of_orders": [{"order": "parallel spins", "energy_meV_per_magnetic_atom": 0}, {"order": "the ground state's order (spins opposed in none of the Np–Np pairs at 3.95 Å, none at 7.00 Å and all at 7.77 Å)", "energy_meV_per_magnetic_atom": 11.0}, {"order": "spins opposed in none of the Np–Np pairs at 3.95 Å, none at 7.00 Å and half at 7.77 Å", "energy_meV_per_magnetic_atom": 11.5}, {"order": "spins opposed in none of the Np–Np pairs at 3.95 Å, all at 7.00 Å and all at 7.77 Å", "energy_meV_per_magnetic_atom": 13.4}, {"order": "spins opposed in all of the Np–Np pairs at 3.95 Å, none at 7.00 Å and none at 7.77 Å", "energy_meV_per_magnetic_atom": 40}]}, "structure": {"cell": {"a": 6.995, "b": 3.953, "c": 7.768, "beta": 107.34}, "sites": [["Tl", "1a", 0, 0, 0], ["Tl", "1e", 0.5, 0.5, 0], ["In", "1f", 0, 0.5, 0.5], ["Np", "1g", 0.5, 0, 0.5], ["S", "2m", 0.2181, 0, 0.6944], ["S", "2n", 0.2574, 0.5, 0.2971]], "relaxed_in": "r²SCAN+rVV10", "starting_structure": "a calculated one from the Alexandria database"}, "ground_state": {"method": "r²SCAN+rVV10", "program": "dft", "energy_above_hull_meV_per_atom": 52}, "notes_on_the_results": {"notes": ["By their coarse meshes of k-points, the list's energies can be several meV off.", "The magnetic order is undecided, since the lowest states are too close to rank with confidence. One of them has a net moment of 3.9 μB per formula unit, and the values are for another. Spins are parallel out to 7.00 Å, and opposed in all of the Np–Np pairs at 7.77 Å and in none at 7.91 Å. The spins form alternating (001) layers, 7.4 Å apart.", "This is the lowest state found from nine collinear starts. The list's distances and energies, per Np, are from rougher runs with fewer k-points, on the structure relaxed from parallel spins. With the two compared states relaxed and with the full k-points, this state lies 0.7 meV per Np below parallel spins. The list leaves out further states, from +13.9 up.", "Spin–orbit coupling takes the ground state's density of states at the Fermi level from 0.12 to 0.23 per eV per atom."]}}